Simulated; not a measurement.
{"formula": "Sr2LaGaO5", "space_group": "Fmmm", "property": "large polarons", "method": {"name": "r²SCAN, by Fröhlich's model and Feynman's solution of it, from the band masses, the Born charges and the vibrations at Γ", "program": "dft", "known_error": "In our tests on six simple semiconductors and halides, the electrons' coupling lay within 20% of the value that follows from measurements in five (listed by Devreese, arXiv:cond-mat/0004497) and was half of it in CuCl (whose measured phonon we took from memory), and holes, edges of d or f bands and compounds of Pb, Bi or Po weren't tested."}, "notes": ["Masses are in electron masses, at the polar phonons' energy from each band edge, and α is the Fröhlich coupling. The model leaves out short-range forces, which can trap a carrier whatever its α.", "Here k is in the reciprocal vectors of the cell that is given.", "The remaining notes are on the crystal's structure and ground state.", "The gap in r²SCAN is typically 20 to 30% too narrow, by our tests."], "caution": "Some of these results are doubtful; see the notes after them.", "values": {"electron_frohlich_coupling": 5.73, "electron_polaron_binding_meV": null, "electron_polaron_mass_m_e": null, "hole_frohlich_coupling": 5.03, "hole_polaron_binding_meV": 263, "hole_polaron_mass_m_e": null, "mean_longitudinal_polar_phonon_meV": 49}, "structure": {"cell": {"a": 9.583, "b": 9.702, "c": 11.353}, "sites": [["Sr", "8f", 0.25, 0.25, 0.25], ["Sr", "8g", 0.1734, 0, 0], ["La", "8h", 0, 0.3208, 0], ["Ga", "8i", 0, 0, 0.2486], ["O", "8e", 0.25, 0.25, 0], ["O", "16m", 0, 0.1474, 0.1463], ["O", "16n", 0.1429, 0, 0.356]], "relaxed_in": "r²SCAN", "starting_structure": "a calculated one from the Materials Project"}, "ground_state": {"method": "r²SCAN", "program": "dft", "energy_above_hull_meV_per_atom": 4, "magnetic_order": "none"}, "notes_on_the_results": {"notes": ["ε∞ is 3.91 and ε₀ is 41.9, and 1/ε∞ − 1/ε₀, as a mean over directions, is 0.232. The longitudinal polar modes that screen most lie between 23 and 89 meV. One mean stands for them only roughly.", "Electrons, at the zone-boundary point k = (0, 0, 1): the conductivity mass is 1.9, and α uses ⟨√m⟩² = 2.1. Summed over the polar modes, α is 5.73, and with a mean phonon of 49 meV the length √(ħ/2mω) is 6.1 Å. The polaron is bound by 314 meV, and its mass is 16. With the band's anisotropy, the coupling is taken to add to the polaron's mass as α = 6.34 would in a round band. By direction and band, the masses run from about 1.1 to 5.5 or more, so one mass stands for them only roughly. The polaron's binding and mass count as no value, since so strongly coupled a carrier may well trap itself and hop, which a large polaron's model doesn't describe.", "Holes, at Γ: the conductivity mass is 1.0, and α uses ⟨√m⟩² = 1.5. Summed over the polar modes, α is 5.03, and with a mean phonon of 48 meV the length √(ħ/2mω) is 7.1 Å. The polaron is bound by 263 meV, and its mass is 20. With the band's anisotropy, the coupling is taken to add to the polaron's mass as α = 7.38 would in a round band. By direction and band, the masses run from about 0.39 to 6.0 or more, so one mass stands for them only roughly. The polaron's mass counts as no value, since at so strong a coupling it rises steeply with any error in α, and the carrier may trap itself."]}, "run_times": {"this_property": ["r²SCAN DFPT Γ-point phonons, permittivity and Born charges with their ground state (18 atoms, 32 k-points, further k-points of its own for the field's response): 35 s on 16 vCPUs (AMD EPYC).", "r²SCAN single point with band energies, 2 runs (18 atoms, 32 k-points, bands at 56 k-points): 9 s each on 16 vCPUs (AMD EPYC).", "Together these used 14 vCPU-minutes."]}}